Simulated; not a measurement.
{"formula": "Nb2Ir2GaBi", "space_group": "I-42d", "property": "band gap under pressure", "method": {"name": "r²SCAN, from cells of slightly less and more volume with the shape and atoms relaxed, at 0 K", "program": "dft", "known_error": "In our tests of r²SCAN on nine mostly stiff crystals without moments, the gap's dE/d ln V was on average 1.0 eV from the measured one and its dE/dP 7 meV per GPa, though a soft crystal's error per GPa can be many times that."}, "notes": ["The slopes leave out spin–orbit coupling, which can change them.", "The remaining notes are on the crystal's structure and ground state.", "In an intermetallic compound, boride, carbide or silicide of a transition metal, the gap in r²SCAN can be too wide as well as too narrow."], "caution": "Some of these results are doubtful; see the notes after them.", "values": {"gap_slope_with_pressure_meV_per_GPa": -1.4, "gap_slope_with_log_volume_eV": 0.24, "least_direct_gap_slope_with_log_volume_eV": 0.24, "hydrostatic_bulk_modulus_GPa": 177}, "structure": {"cell": {"a": 6.174, "c": 12.308}, "sites": [["Nb", "8c", 0, 0, 0.2432], ["Ir", "8d", 0.2352, 0.25, 0.125], ["Ga", "4a", 0, 0, 0], ["Bi", "4b", 0, 0, 0.5]], "relaxed_in": "r²SCAN", "starting_structure": "a calculated one from the Open Quantum Materials Database"}, "ground_state": {"method": "r²SCAN", "program": "dft", "energy_above_hull_meV_per_atom": 30, "band_gap_eV": 0.68, "band_gap_with_spin_orbit_eV": 0.68, "magnetic_order": "none"}, "notes_on_the_results": {"notes": ["With 2% less and more volume (steps of 0.02 in ln V), and the shape and atoms relaxed, the pressure changes by +3.70 and −3.36 GPa, which is a bulk modulus of 177 GPa. Each 1% of volume changes a by 0.33% and c by 0.35%.", "The r²SCAN gap changes by −5 meV when squeezed and by +5 meV when stretched, so dE/d ln V is 0.24 eV and dE/dP is −1.4 meV per GPa.", "The gap stays direct, so the least direct gap has nearly the same slope.", "A slope of under 1 eV in the volume is within the method's error, so even its sign is unsure."]}, "run_times": {"this_property": ["r²SCAN relaxation in a fixed cell, 5 runs (12 atoms, 200 k-points): from 11 s to 22 s (both of those: 4 steps) on 16 vCPUs, summing to 70 s.", "r²SCAN single point with band energies, 3 runs (12 atoms, 5×5×5 k-mesh, bands at 31 k-points): 34 to 35 s each on 4 vCPUs (Intel Xeon), summing to 1.7 min.", "Together these used 26 vCPU-minutes."]}}